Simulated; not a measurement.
{"formula": "VO2", "space_group": "Pnma", "property": "phonon spectrum", "method": {"name": "harmonic phonons by finite displacements in r²SCAN+U", "program": "Our DFT code for the forces and phonopy 4.13 for the interpolation, with our own scripts for the force constants and sums", "known_error": "In our tests of r²SCAN, 11 of 136 crystals with a measured structure had an imaginary mode, and in 7 crystals whose lowest mode was at 20i to 73i cm⁻¹, VASP's lay within 9 cm⁻¹ of it."}, "notes": ["The force constants are from frozen waves at 9 distinct wavevectors, on a superlattice that is at least 11 Å across.", "The electrons are smeared by 0.15 eV, which weakens any anomaly that comes from the Fermi surface.", "The zone's boundary is listed only where a wave doubles the cell.", "r²SCAN can invent an imaginary mode in a magnetic metal: in our test it gave a stable ferromagnet (hcp Co) a large one, in two programs.", "The k-points can move a metal's low modes far: in our tests a denser mesh raised one by half in one metal, and made a large imaginary one real in another.", "The spectrum is that of this magnetic state, and weak moments that the real metal lacks could hide an instability.", "The dispersion's lines are in the reciprocal axes of the conventional cell, and run from Γ up to the wave that doubles the primitive cell. A point with * is interpolated, which is least sure for the lowest branches, and can make a real mode imaginary.", "A negative frequency is an imaginary one.", "Wavevectors q are in the reciprocal axes of the conventional cell.", "The remaining notes are on the crystal's structure and ground state.", "A real form can lie above another if it is made at high pressure or temperature. DFT can also misrank two forms, as r²SCAN puts rutile above anatase, and hcp Co above bcc.", "r²SCAN+U can choose the wrong magnetic order, or give one to a crystal that really has none.", "A U can give moments to a compound with one d electron that really has none, as it does the metal SrVO₃, and VO₂, whose ions really pair."], "caution": "Some of these results are doubtful; see the notes after them.", "structure": {"cell": {"a": 9.379, "b": 2.85, "c": 4.795}, "sites": [["V", "4c", 0.1368, 0.25, 0.0767], ["O", "4c", 0.2691, 0.25, 0.3664], ["O", "4c", 0.4735, 0.25, 0.7109]], "relaxed_in": "r²SCAN+U (U = 1 eV on V)", "starting_structure": "a measured one from the Crystallography Open Database"}, "values": {"has_imaginary_modes": true, "most_imaginary_frequency_cm-1": -177, "most_imaginary_at": "Γ", "highest_frequency_cm-1": 650, "optical_frequencies_at_gamma_cm-1": [-177, -124, 59, 116, 147, 201, 220, 223, 228, 230, 233, 235, 245, 250, 294, 315, 321, 331, 361, 365, 382, 405, 414, 463, 474, 561, 563, 568, 607, 622, 630, 640, 649], "frequencies_at_zone_boundary_cm-1": {"q = (1/2, 0, 0)": [-150, -150, 42, 42, 80, 80, 142, 142, 175, 175, 212, 212, 234, 234, 244, 244, 299, 299, 335, 335, 348, 348, 362, 362, 409, 409, 467, 467, 553, 553, 590, 590, 633, 633, 639, 639], "q = (0, 0, 1/2)": [33, 33, 88, 88, 97, 97, 159, 159, 161, 161, 188, 188, 240, 240, 240, 240, 291, 291, 333, 333, 341, 341, 369, 369, 375, 375, 474, 474, 578, 578, 586, 586, 612, 612, 646, 646], "q = (1/2, 0, 1/2)": [70, 70, 71, 71, 77, 77, 142, 142, 184, 184, 208, 208, 225, 225, 248, 248, 281, 281, 303, 303, 346, 346, 377, 377, 390, 390, 474, 474, 570, 570, 589, 589, 618, 618, 642, 642], "q = (0, 1/2, 0)": [155, 155, 167, 167, 176, 176, 202, 202, 285, 285, 298, 298, 329, 329, 336, 336, 359, 359, 360, 360, 421, 421, 448, 448, 507, 507, 559, 559, 562, 562, 573, 573, 604, 604, 628, 628], "q = (0, 1/2, 1/2)": [158, 158, 165, 165, 197, 197, 209, 209, 260, 260, 296, 296, 334, 334, 336, 336, 359, 359, 393, 393, 416, 416, 436, 436, 505, 505, 538, 538, 559, 559, 582, 582, 619, 619, 632, 632], "q = (1/2, 1/2, 1/2)": [162, 162, 162, 162, 212, 212, 212, 212, 274, 274, 274, 274, 338, 338, 338, 338, 375, 375, 375, 375, 422, 422, 422, 422, 525, 525, 525, 525, 568, 568, 568, 568, 627, 627, 627, 627], "q = (1/2, 1/2, 0)": [166, 166, 166, 166, 200, 200, 200, 200, 288, 288, 288, 288, 327, 327, 327, 327, 366, 366, 366, 366, 428, 428, 428, 428, 532, 532, 532, 532, 566, 566, 566, 566, 620, 620, 620, 620]}, "dispersion_cm-1": {"(ζ, 0, 0)": {"ζ = 0": [-177, -124, 0, 0, 0, 59, 116, 147, 201, 220, 223, 228, 230, 233, 235, 245, 250, 294, 315, 321, 331, 361, 365, 382, 405, 414, 463, 473, 561, 563, 568, 607, 622, 630, 640, 649], "ζ = 1/4*": [-169, -130, 28, 33, 34, 86, 108, 156, 194, 196, 214, 217, 233, 236, 236, 248, 268, 309, 323, 326, 332, 358, 362, 377, 406, 412, 463, 472, 556, 557, 576, 602, 626, 632, 638, 646], "ζ = 1/2": [-150, -150, 42, 42, 80, 80, 142, 142, 175, 175, 212, 212, 234, 234, 244, 244, 299, 299, 335, 335, 348, 348, 362, 362, 409, 409, 467, 467, 553, 553, 590, 590, 633, 633, 639, 639]}, "(0, ζ, 0)": {"ζ = 0": [-177, -124, 0, 0, 0, 59, 116, 147, 201, 220, 223, 228, 230, 233, 235, 245, 250, 294, 315, 321, 331, 361, 365, 382, 405, 414, 463, 473, 561, 563, 568, 607, 622, 630, 640, 649], "ζ = 1/4*": [-167, 54, 121, 135, 157, 169, 206, 212, 221, 259, 260, 287, 290, 297, 319, 334, 354, 361, 375, 382, 395, 398, 400, 420, 479, 483, 491, 521, 529, 531, 534, 577, 614, 619, 637, 644], "ζ = 1/2": [155, 155, 167, 167, 176, 176, 202, 202, 285, 285, 298, 298, 329, 329, 336, 336, 359, 359, 360, 360, 421, 421, 448, 448, 507, 507, 559, 559, 562, 562, 573, 573, 604, 604, 628, 628]}, "(0, 0, ζ)": {"ζ = 0": [-177, -124, 0, 0, 0, 59, 116, 147, 201, 220, 223, 228, 230, 233, 235, 245, 250, 294, 315, 321, 331, 361, 365, 382, 405, 414, 463, 473, 561, 563, 568, 607, 622, 630, 640, 649], "ζ = 1/4*": [-139, -45, 54, 55, 82, 104, 116, 127, 202, 205, 208, 208, 217, 230, 239, 240, 253, 304, 326, 327, 344, 351, 358, 368, 403, 406, 465, 476, 558, 571, 580, 602, 613, 627, 636, 650], "ζ = 1/2": [33, 33, 88, 88, 97, 97, 159, 159, 161, 161, 188, 188, 240, 240, 240, 240, 291, 291, 333, 333, 341, 341, 369, 369, 375, 375, 474, 474, 578, 578, 586, 586, 612, 612, 646, 646]}}, "density_of_states": {"bin_width_cm-1": 40, "percent_of_modes": [0, 2, 4, 6, 6, 8, 7, 7, 10, 10, 7, 4, 4, 6, 7, 10, 2], "percent_imaginary": 1.6}, "mean_frequency_cm-1": null, "zero_point_energy_meV_per_atom": null, "vibrational_entropy_J_per_K_mol_atoms": null, "isochoric_heat_capacity_J_per_K_mol_atoms": null}, "measured": ["Measured on VO2 (low-temperature phase, P21/c): highest zone-centre phonon 710 cm⁻¹ (infrared-active, E perpendicular to a_m, infrared spectroscopy)."], "ground_state": {"method": "r²SCAN+U", "program": "our DFT code", "energy_above_hull_meV_per_atom": 81, "magnetic_order": "ferromagnetic"}, "notes_on_the_results": {"notes": ["The imaginary modes weren't calculated again with more k-points, although too few can make one where the bands are steep.", "There are imaginary modes at 3 of the 9 wavevectors that were calculated. The lowest calculated mode is 177i cm⁻¹ at Γ. It has 84% of its kinetic energy on V and 16% on O, and moves the atoms mostly along b. V moves furthest. So the crystal, as calculated, would distort at 0 K, unless zero-point motion prevents it. Heat can make such a structure stable, which harmonic phonons can't show.", "The sums over the modes don't count as values, since they need every mode to be real. With every imaginary mode, which is 1.6% of all, taken as a real one of the same size, the sums over the zone give a mean frequency of 361 cm⁻¹, a zero-point energy of 67.1 meV per atom, and at 298 K an entropy of 18.0 and a heat capacity of 19.1 J/(K·mol of atoms).", "It's calculated as a metal, without LO–TO splitting, so if the real crystal has a gap, the top of each band of modes may be too low.", "The forces are those of its calculated ferromagnetic order at 0 K.", "The remaining notes are on the crystal's structure and ground state.", "Started from a learned potential's guess instead, DFT relaxes the crystal into another form, with space group Pnma and 10.74 Å³ per atom, which is 27 meV per atom lower.", "The crystal lies 81 meV per atom above another structure of this formula, one from our own calculations in space group P2_1/c.", "Another structure of this formula, a measured one (COD 3000344) in space group P2_1/c, lies 72 meV per atom below the crystal.", "The crystal comes out as a metal with its U, which suits insulators: a U favours moments, and an order of charges or orbitals that would open a gap can be missed."]}, "run_times": {"this_property": ["Our DFT code, r²SCAN+U single point, 69 runs (spin-polarised): from 24 s (12 atoms, 768 k-points) to 9.1 min (48 atoms, 192 k-points) on 16 vCPUs (AMD EPYC), summing to 4.5 h.", "phonopy, phonon spectrum and thermal properties from given force constants (12 atoms): 2 s on 4 vCPUs (Intel Xeon).", "phonopy, phonon density of states from given force constants (12 atoms): 1 s on 4 vCPUs (Intel Xeon).", "phonopy, phonon dispersion from given force constants (12 atoms): 1 s on 4 vCPUs (Intel Xeon).", "Together these used 72 vCPU-hours."]}}